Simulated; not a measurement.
{"material": "amorphous SiO₂/largely crystalline HfO₂ with an oxide layer of 50% Ra and 50% Zr", "family": "dipole layers between amorphous silica and largely crystalline hafnia", "design": {"dopant": "Zr", "codopant": "Ra", "share": 50}, "added_cations_1e14_per_cm2": {"Ra": 3.63, "Zr": 3.63}, "method": "Learned potentials made this structure. NEP89 quenched the two films, and PET-MAD relaxed them, and then, with every mass set to 25 u, melted the middle of the stack at 5000 K, held it at 3200 K for 4.5 ps, cooled it to 1400 K in 9 ps and then to 100 K, and relaxed it. r²SCAN at 500 eV (PAW, Γ point, dipole correction) then relaxed it for up to 12 steps, towards 0.12 eV/Å. Atoms tagged 0 stayed where the potentials put them, and those tagged 2 moved as one body. The undoped stacks' and crystalline oxides' values were calculated beforehand in the DFT code, with the same PAW files. A threshold shift is the vacuum step of a blank, which is the same stack with a layer of HfO₂, less this stack's.", "check_against_measurements": "This method missed its check: for six elements, differences between mean shifts were 0.32 V off, where 0.25 was allowed and predicting no change gives 0.44. That supports a large change's direction, and not its size. The other quantities are unchecked. No measured shift was compared for Ra. No measured shift was compared for Zr.", "limits": "There is no silicon channel, gate metal or fixed charge, and the layer was put at the interface by hand. The potentials have no explicit long-range electrostatics. PET-MAD's energies favour large dipoles more than r²SCAN's do, so it probably exaggerates differences between layers. The slab's free faces can set its gap. The melt's height is fixed by an assumed volume for each oxide, which the added thickness mostly repeats.", "note": "This is one small glass. Its step scatters from glass to glass by 0.6 to 1.2 V, depending on the layer, so only the mean of many is a prediction. A state's shares are as the DFT code divides it among the atoms, and another division would give other shares.", "zero_of_the_shifts": "The blank only adds HfO₂ to HfO₂, which should shift nothing, yet its vacuum step lies 0.26 ± 0.05 V from that of the stack with no layer, for an unknown cause. So the zero of these shifts is unsure by about that much, and those from the blank were mostly more negative than the measured ones.", "threshold_shift_of_all_cells_V": {"mean": -0.737, "standard_error": 0.071, "cells": 128, "mean_from_the_stack_with_no_layer": -0.472}, "r2SCAN": {"vacuum_step_hafnia_less_silica_eV": -0.141, "slab_gap_eV": 3.631, "highest_filled_state_shares": {"O": 0.95, "Si": 0.0, "Hf": 0.05, "Zr": 0.0, "Ra": 0.0}, "lowest_empty_state_shares": {"O": 0.53, "Si": 0.02, "Hf": 0.15, "Zr": 0.16, "Ra": 0.14}, "threshold_shift_V": -0.743, "largest_force_left_eV_per_angstrom": 0.112, "dopants": {"Ra": {"effective_coordination_number": 5.88, "oxygen_bond_angstrom": 2.822, "share_of_its_oxygens_on_Si": 0.3, "share_of_its_oxygens_on_Hf": 0.7}, "Zr": {"effective_coordination_number": 5.06, "oxygen_bond_angstrom": 2.064, "share_of_its_oxygens_on_Si": 0.42, "share_of_its_oxygens_on_Hf": 0.53}}, "Si_O_Si_bridges": 45, "oxygens_on_one_Si": 7, "O_O_bonds": 0}, "structure_from_the_learned_potentials": {"cell_angstrom": [10.5, 10.5, 30.0], "elements": "O Si O O O O Si O O O Si O O Si O O Si Si Si O O Si O O O Si Si O Si O O O Si O O Si Si O O Si O Si O Si O O O O Si Si O O Si O O Si O O Si O O O O O O O Si O O O Si O O O Hf O O O O O Hf O O Hf O O Hf O O O Hf O O O Hf O O O Hf O Hf O O O O O O O O O O O Hf O O Hf Hf Hf O O Hf O O Hf Hf Hf Hf Hf Hf Hf O O O Hf Hf Hf O O O O O O Hf O O O Zr Ra O Ra O O O O Ra Zr Zr O Zr O Ra O O O", "tags": "01001000101100110111010010110011010010011000100000010010000101110110111111221222111211221221211221211122211212222211212222212122211111112111121211111111111111111111", "positions_angstrom": [[7.891, 5.193, 6.588], [9.196, 3.028, 9.913], [6.822, 0.282, 8.318], [1.609, 0.13, 8.269], [3.051, 5.096, 10.353], [0.536, 1.276, 6.147], [8.693, 3.921, 7.253], [8.406, 7.182, 8.29], [3.664, 8.958, 13.052], [0.491, 7.145, 8.182], [8.844, 5.297, 11.52], [7.909, 2.051, 10.062], [2.058, 3.404, 5.639], [9.74, 7.282, 9.228], [9.602, 6.337, 10.532], [7.138, 8.997, 10.243], [4.563, 2.6, 8.527], [3.448, 4.867, 11.901], [2.705, 9.435, 14.288], [7.32, 5.222, 10.91], [5.439, 8.671, 8.022], [1.445, 8.482, 10.786], [3.94, 5.146, 5.5], [1.858, 6.798, 5.909], [4.154, 2.606, 10.056], [4.308, 0.776, 6.198], [6.0, 6.069, 11.193], [10.495, 8.633, 9.972], [6.03, 9.64, 9.172], [7.02, 7.79, 6.116], [5.8, 9.783, 12.356], [3.134, 3.275, 12.3], [7.302, 1.797, 8.584], [2.478, 9.699, 11.084], [4.41, 7.724, 5.754], [0.564, 7.515, 6.586], [7.035, 8.849, 11.886], [9.622, 7.086, 5.958], [4.414, 2.258, 5.45], [3.207, 2.066, 11.184], [0.906, 7.859, 12.204], [1.221, 1.483, 9.071], [6.127, 2.892, 8.625], [3.434, 6.524, 6.236], [1.117, 9.785, 14.033], [3.928, 3.719, 7.573], [5.436, 10.142, 5.841], [4.317, 1.161, 7.79], [8.194, 6.815, 6.709], [3.628, 3.622, 5.984], [8.135, 2.38, 7.3], [2.794, 5.67, 13.116], [0.884, 2.815, 6.568], [3.536, 6.479, 7.846], [10.184, 1.836, 9.423], [1.424, 10.497, 6.647], [8.848, 4.271, 8.813], [2.868, 0.084, 5.91], [5.616, 8.594, 6.405], [9.532, 3.822, 11.275], [0.703, 9.109, 6.328], [6.4, 7.314, 12.16], [5.045, 5.108, 12.125], [4.75, 10.004, 10.118], [10.112, 3.799, 6.479], [1.832, 1.652, 10.549], [3.519, 6.43, 9.454], [1.507, 2.741, 8.084], [5.084, 6.583, 9.96], [8.431, 8.874, 12.744], [4.134, 9.843, 11.677], [2.472, 7.493, 9.996], [2.817, 1.07, 20.884], [1.927, 9.388, 17.481], [9.887, 0.757, 23.021], [8.14, 10.141, 22.734], [9.79, 0.866, 20.888], [6.388, 9.819, 24.546], [8.138, 7.418, 22.542], [8.135, 2.168, 22.534], [9.554, 4.62, 18.38], [5.729, 2.458, 14.756], [10.125, 6.191, 17.076], [4.636, 8.672, 24.123], [9.992, 6.243, 20.874], [1.042, 4.082, 18.626], [1.136, 8.673, 24.126], [1.136, 4.895, 22.736], [2.57, 5.752, 16.371], [4.636, 10.142, 22.731], [8.136, 3.419, 24.12], [6.178, 3.622, 20.792], [8.137, 4.893, 22.734], [0.981, 1.307, 18.784], [8.322, 7.265, 20.451], [2.888, 2.126, 24.49], [2.891, 7.378, 24.499], [2.334, 9.026, 20.309], [6.387, 6.006, 23.025], [2.806, 3.545, 20.43], [2.466, 0.014, 19.025], [2.845, 3.164, 15.157], [4.634, 4.894, 22.735], [6.383, 7.378, 24.494], [6.386, 2.127, 24.488], [1.773, 6.801, 18.574], [2.718, 6.128, 20.794], [4.633, 7.419, 22.539], [8.009, 9.527, 17.608], [4.634, 2.168, 22.534], [9.883, 2.125, 24.493], [1.136, 10.143, 22.734], [2.886, 0.757, 23.019], [1.133, 7.421, 22.544], [9.969, 8.355, 19.309], [7.904, 2.5, 20.45], [8.138, 8.671, 24.125], [2.929, 5.067, 18.995], [2.885, 9.819, 24.546], [1.133, 2.17, 22.536], [4.635, 3.419, 24.12], [9.888, 9.818, 24.55], [9.884, 7.376, 24.502], [1.189, 7.433, 20.387], [9.886, 6.009, 23.028], [1.01, 2.587, 20.368], [1.135, 3.421, 24.122], [6.388, 0.756, 23.018], [2.885, 6.009, 23.027], [8.958, 10.17, 19.424], [8.279, 1.406, 18.78], [0.232, 3.868, 14.6], [6.31, 1.085, 20.837], [8.689, 7.757, 17.078], [6.144, 5.002, 19.309], [4.539, 2.259, 20.376], [6.386, 4.567, 24.548], [6.545, 6.31, 20.846], [7.601, 9.095, 20.314], [9.705, 3.528, 20.288], [4.656, 6.206, 18.636], [9.886, 4.566, 24.55], [1.904, 4.901, 14.742], [2.884, 4.567, 24.55], [7.816, 6.742, 15.622], [3.9, 0.976, 12.165], [10.223, 8.279, 13.672], [0.601, 1.471, 16.068], [7.66, 3.825, 18.748], [5.165, 6.795, 14.742], [0.462, 6.522, 14.656], [4.295, 0.792, 18.78], [2.838, 8.153, 15.267], [8.844, 5.652, 13.095], [4.968, 8.508, 20.121], [4.06, 2.019, 14.131], [1.425, 7.551, 16.692], [9.098, 3.845, 16.606], [9.34, 5.253, 15.132], [3.358, 0.302, 14.936], [6.332, 1.469, 17.128], [4.655, 3.633, 18.73], [7.985, 6.382, 18.622], [10.126, 8.579, 15.895]]}, "structure_after_r2SCAN": {"cell_angstrom": [10.5, 10.5, 30.0], "elements": "O Si O O O O Si O O O Si O O Si O O Si Si Si O O Si O O O Si Si O Si O O O Si O O Si Si O O Si O Si O Si O O O O Si Si O O Si O O Si O O Si O O O O O O O Si O O O Si O O O Hf O O O O O Hf O O Hf O O Hf O O O Hf O O O Hf O O O Hf O Hf O O O O O O O O O O O Hf O O Hf Hf Hf O O Hf O O Hf Hf Hf Hf Hf Hf Hf O O O Hf Hf Hf O O O O O O Hf O O O Zr Ra O Ra O O O O Ra Zr Zr O Zr O Ra O O O", "tags": "01001000101100110111010010110011010010011000100000010010000101110110111111221222111211221221211221211122211212222211212222212122211111112111121211111111111111111111", "positions_angstrom": [[7.891, 5.193, 6.588], [9.175, 3.055, 9.944], [6.822, 0.282, 8.318], [1.609, 0.13, 8.269], [2.903, 5.196, 10.408], [0.536, 1.276, 6.147], [8.693, 3.921, 7.253], [8.406, 7.182, 8.29], [3.62, 8.974, 13.074], [0.491, 7.145, 8.182], [8.718, 5.365, 11.504], [7.907, 2.047, 10.06], [2.058, 3.404, 5.639], [9.74, 7.282, 9.228], [9.547, 6.318, 10.488], [7.102, 8.972, 10.223], [4.563, 2.6, 8.527], [3.246, 4.933, 11.973], [2.611, 9.486, 14.276], [7.178, 5.239, 10.93], [5.439, 8.671, 8.022], [1.436, 8.513, 10.759], [3.94, 5.146, 5.5], [1.858, 6.798, 5.909], [4.15, 2.682, 10.049], [4.308, 0.776, 6.198], [5.875, 6.114, 11.25], [10.463, 8.648, 9.95], [6.03, 9.64, 9.172], [7.02, 7.79, 6.116], [5.747, 9.855, 12.328], [3.006, 3.304, 12.23], [7.302, 1.797, 8.584], [2.463, 9.726, 11.084], [4.41, 7.724, 5.754], [0.564, 7.515, 6.586], [6.94, 8.879, 11.868], [9.622, 7.086, 5.958], [4.414, 2.258, 5.45], [3.214, 2.09, 11.155], [0.921, 7.825, 12.133], [1.221, 1.483, 9.071], [6.127, 2.892, 8.625], [3.434, 6.524, 6.236], [1.058, 9.856, 13.893], [3.928, 3.719, 7.573], [5.436, 10.142, 5.841], [4.317, 1.161, 7.79], [8.194, 6.815, 6.709], [3.628, 3.622, 5.984], [8.135, 2.38, 7.3], [2.509, 5.539, 13.25], [0.884, 2.815, 6.568], [3.536, 6.479, 7.846], [10.198, 1.886, 9.464], [1.424, 10.497, 6.647], [8.848, 4.271, 8.813], [2.868, 0.084, 5.91], [5.616, 8.594, 6.405], [9.408, 3.87, 11.317], [0.703, 9.109, 6.328], [6.294, 7.372, 12.17], [4.837, 5.253, 12.196], [4.736, 10.029, 10.106], [10.112, 3.799, 6.479], [1.857, 1.636, 10.521], [3.464, 6.457, 9.457], [1.507, 2.741, 8.084], [5.018, 6.584, 9.961], [8.363, 9.017, 12.625], [4.107, 9.885, 11.698], [2.459, 7.596, 9.89], [1.676, 1.592, 20.608], [1.216, 9.828, 17.159], [8.801, 1.315, 22.77], [7.053, 10.698, 22.483], [8.796, 1.427, 20.667], [5.301, 10.376, 24.295], [7.052, 7.975, 22.291], [7.049, 2.725, 22.284], [8.584, 5.188, 18.315], [4.985, 2.942, 14.857], [9.44, 6.661, 16.934], [3.55, 9.229, 23.872], [8.935, 6.781, 20.58], [0.034, 4.516, 18.503], [0.05, 9.231, 23.876], [0.049, 5.452, 22.486], [1.846, 5.748, 16.519], [3.55, 10.699, 22.48], [7.05, 3.976, 23.87], [5.099, 4.144, 20.601], [7.051, 5.45, 22.483], [-0.226, 1.555, 18.512], [7.313, 7.902, 20.136], [1.802, 2.684, 24.239], [1.805, 7.935, 24.248], [1.322, 9.521, 20.084], [5.3, 6.564, 22.774], [1.779, 4.026, 20.227], [1.443, 0.462, 18.784], [1.992, 3.013, 15.016], [3.548, 5.451, 22.484], [5.297, 7.936, 24.243], [5.299, 2.684, 24.237], [0.915, 7.305, 18.375], [1.686, 6.625, 20.6], [3.546, 7.976, 22.288], [7.789, 10.285, 17.022], [3.548, 2.725, 22.283], [8.797, 2.682, 24.242], [0.05, 10.7, 22.483], [1.8, 1.315, 22.768], [0.047, 7.978, 22.293], [9.109, 8.864, 18.979], [6.828, 3.02, 20.227], [7.052, 9.228, 23.874], [1.964, 5.505, 18.747], [1.799, 10.377, 24.296], [0.047, 2.727, 22.286], [3.549, 3.976, 23.869], [8.802, 10.375, 24.299], [8.798, 7.933, 24.252], [0.204, 7.912, 20.158], [8.8, 6.566, 22.777], [-0.026, 3.043, 20.111], [0.048, 3.978, 23.872], [5.302, 1.313, 22.768], [1.799, 6.566, 22.776], [8.288, 10.848, 19.022], [7.157, 1.891, 18.609], [-0.434, 4.119, 14.768], [5.222, 1.603, 20.622], [8.164, 8.312, 16.861], [5.109, 5.508, 19.129], [3.475, 2.763, 20.129], [5.299, 5.124, 24.297], [5.572, 6.894, 20.566], [6.742, 9.728, 19.725], [8.678, 4.007, 20.122], [3.688, 6.74, 18.443], [8.8, 5.123, 24.299], [1.332, 4.913, 14.835], [1.798, 5.124, 24.299], [7.313, 7.26, 15.393], [3.857, 1.021, 12.172], [10.103, 8.368, 13.49], [-0.362, 1.337, 15.665], [6.698, 4.44, 18.642], [4.759, 6.726, 14.778], [0.179, 6.736, 14.624], [3.246, 1.278, 18.588], [2.621, 8.247, 15.328], [8.703, 5.918, 12.999], [3.97, 9.052, 19.975], [3.502, 2.155, 14.126], [0.9, 7.874, 16.489], [8.132, 4.45, 16.527], [8.781, 5.665, 15.145], [3.344, 0.31, 14.918], [5.379, 1.332, 16.954], [3.634, 4.144, 18.53], [7.132, 7.019, 18.298], [9.702, 8.888, 15.567]]}, "run_times": ["melt and quench of 2 cells with the learned potential PET-MAD, 64 runs (164 atoms): 1,951 to 5,797 s each on 4 vCPUs (AMD EPYC, Intel Xeon).", "r²SCAN relaxation, 128 runs (164 atoms): 260 to 1,866 s each on 16 vCPUs (AMD EPYC, Intel Xeon).", "HSE06 single point, 4 runs (164 atoms): 632 to 1,075 s each on 16 vCPUs (AMD EPYC, Intel Xeon)."]}